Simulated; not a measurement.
{"formula": "Sr3Pd6Al2", "space_group": "Im-3m", "property": "Bader charges", "method": {"name": "r²SCAN, with Bader's analysis of the density", "program": "our DFT code", "known_error": "In our tests on over 100 crystals, our DFT code's and VASP's mean charges of an element differed by 0.01 e in the median, and by about 0.3 e at most, in perchlorates, where our DFT code's match a calculation with all the electrons."}, "notes": ["A Bader charge is not an oxidation state: in a salt it's usually smaller, and in an alloy it also counts how the atoms share the space.", "Our own script averages the atoms' charges, and gives any maximum of the density on a bond between two like atoms of a non-metal or metalloid to those atoms.", "Electrons between the atoms, as in an electride, count as an atom's unless the density has a maximum there."], "structure": {"cell": {"a": 9.738}, "sites": [["Sr", "12e", 0.3023, 0, 0], ["Pd", "24h", 0, 0.3192, 0.3192], ["Al", "8c", 0.25, 0.25, 0.25]], "relaxed_in": "r²SCAN", "starting_structure": "a calculated one from the Alexandria database"}, "values": {"mean_charges_e": {"Sr": 1.29, "Pd": -1.05, "Al": 1.29}, "mean_basin_volumes_Å3": {"Sr": 19.9, "Pd": 23.6, "Al": 12.7}, "electrons_outside_the_atoms_per_formula_unit": 0.15}, "ground_state": {"method": "r²SCAN", "program": "our DFT code", "energy_above_hull_meV_per_atom": 44, "magnetic_order": "none"}, "notes_on_the_results": {"notes": ["The density has maxima away from the nuclei, whose 0.15 electrons per formula unit belong to no atom."]}, "run_times": {"this_property": ["Our DFT code, r²SCAN single point with Bader charges (22 atoms, 6×6×6 k-mesh): 41 s on 4 vCPUs (AMD EPYC)."]}}